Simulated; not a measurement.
{"formula": "Er6CoBr10", "space_group": "P-1", "property": "Bader charges", "method": {"name": "r²SCAN+rVV10, with Bader's analysis of the density", "program": "our DFT code", "known_error": "In our tests on ten compounds of lanthanides with 4f in the core, our DFT code's charge on the lanthanide was 0.03 to 0.08 e higher than VASP's, and no other element's differed by more."}, "notes": ["Sites are numbered by element in the order of the structure's list, and are given only where an element's atoms differ by 0.05 e or more.", "A Bader charge is not an oxidation state: in a salt it's usually smaller, and in an alloy it also counts how the atoms share the space.", "Our own script averages the atoms' charges, and gives any maximum of the density on a bond between two like atoms of a non-metal or metalloid to those atoms.", "The remaining notes are on the crystal's structure and ground state.", "Er is calculated as trivalent, with its 4f electrons held in the core, so their moment and levels are left out. Its PAW file is pslibrary's, regenerated with an added f projector that was set by agreement with VASP.", "r²SCAN+rVV10 can choose the wrong magnetic order, or give one to a crystal that really has none."], "caution": "The crystal's structure or ground state is in some doubt; see the notes after the results.", "structure": {"cell": {"a": 7.11, "b": 8.77, "c": 8.919, "alpha": 108.28, "beta": 97.33, "gamma": 105.54}, "sites": [["Er", "2i", 0.0289, 0.7131, 0.9134], ["Er", "2i", 0.1201, 0.0433, 0.7517], ["Er", "2i", 0.3629, 0.1362, 0.1775], ["Co", "1a", 0, 0, 0], ["Br", "2i", 0.088, 0.3739, 0.8204], ["Br", "2i", 0.2064, 0.7325, 0.6442], ["Br", "2i", 0.2656, 0.0899, 0.4661], ["Br", "2i", 0.3597, 0.4648, 0.2771], ["Br", "2i", 0.4499, 0.8141, 0.0893]], "relaxed_in": "r²SCAN+rVV10", "starting_structure": "a calculated one from the Materials Project"}, "values": {"mean_charges_e": {"Er": 1.67, "Co": -2.64, "Br": -0.74}, "charges_of_unlike_sites_e": {"Er1": 1.63, "Er2": 1.68, "Er3": 1.69, "Br1": -0.74, "Br2": -0.73, "Br3": -0.75, "Br4": -0.7, "Br5": -0.77}, "mean_basin_volumes_Å3": {"Er": 16.6, "Co": 27.8, "Br": 36.5}}, "ground_state": {"method": "r²SCAN+rVV10", "program": "our DFT code", "energy_above_hull_meV_per_atom": 0, "magnetic_order_without_4f_moments": "ferromagnetic", "kind_of_order_is_decided_in_this_method": false}, "notes_on_the_results": {"notes": ["The remaining notes are on the crystal's structure and ground state.", "The magnetic order is undecided, since the lowest states are too close to rank with confidence.", "The gap depends on the order: in r²SCAN+rVV10 and on the same k-points, another state, with opposed spins and no net moment, has a gap that is 0.11 eV wider.", "In r²SCAN+rVV10, a gap as narrow as this crystal's is often half the real one, or less."]}, "run_times": {"this_property": ["Our DFT code, r²SCAN+rVV10 single point with Bader charges (17 atoms, 96 k-points, spin-polarised): 4.3 min on 16 vCPUs (AMD EPYC)."]}}